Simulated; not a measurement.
{"material": "amorphous Si₈₄Zr₁₆ oxynitride with 79% N", "nominal_atomic_percent": {"N": 46.54, "O": 12.37, "Si": 34.52, "Zr": 6.57}, "how_its_cells_were_made": "The learned potential PET-MAD-S 1.6 cooled 6 melts of about 101 atoms (starting temperature 3700 to 4200 K) at 80 to 92 K/ps, with its pressure corrected to DFT's, to 45% of their starting temperature, and then to 300 K in a few ps. VASP, in r²SCAN+rVV10 without spin, then relaxed each glass's atoms and volume at 0 K. Springs kept the hot anions from pairing. So fast a quench leaves more disorder than a real glass has, and the composition may really crystallise or unmix.", "cell": "Number 6 of 6. One cell's values scatter about the glass's.", "atoms_in_the_cell": {"N": 48, "O": 12, "Si": 35, "Zr": 7}, "structure": {"method": "A learned potential's quench, last relaxed in r²SCAN+rVV10 by our DFT code.", "cubic_cell_side_angstrom": 10.621, "positions_angstrom": {"N": [[4.44, 4.21, 5.65], [2.32, 6.69, 3.43], [6.47, 9.26, 6.51], [2.09, 5.04, 0.39], [1.59, 0.52, 6.24], [10.01, 8.23, 0.76], [3.9, 5.46, 7.65], [6.57, 1.06, 2.27], [1.78, 9.6, 8.42], [9.22, 0.33, 6.81], [8.3, 1.87, 9.01], [9.49, 5.75, 6.98], [1.06, 4.65, 8.64], [7.45, 3.63, 1.21], [8.8, 4.79, 4.53], [5.0, 7.01, 5.4], [0.87, 7.26, 8.49], [10.35, 0.53, 9.4], [9.28, 6.12, 9.67], [3.33, 9.64, 2.97], [8.37, 9.33, 8.88], [6.22, 9.14, 3.59], [9.51, 5.47, 1.81], [3.62, 1.48, 1.74], [9.13, 2.52, 2.51], [1.24, 1.23, 2.6], [1.85, 7.75, 5.81], [6.81, 4.99, 6.43], [1.09, 4.59, 5.78], [2.79, 7.78, 0.61], [9.09, 10.39, 2.75], [5.08, 3.07, 8.2], [2.68, 2.7, 7.14], [10.01, 1.5, 4.79], [0.79, 8.81, 2.95], [7.82, 2.67, 6.08], [1.84, 10.19, 0.5], [5.21, 5.18, 0.91], [10.33, 6.66, 4.36], [5.08, 9.89, 0.89], [3.62, 1.8, 4.45], [1.8, 2.29, 10.28], [7.38, 6.86, 0.46], [6.33, 3.31, 3.84], [5.52, 2.24, 0.02], [0.13, 2.39, 7.66], [10.11, 3.43, 10.55], [7.11, 6.96, 8.1]], "O": [[5.5, 9.26, 8.7], [7.11, 6.0, 3.02], [7.7, 7.37, 5.44], [4.15, 0.28, 6.59], [3.39, 7.84, 8.3], [3.71, 4.38, 3.29], [7.38, 0.54, 4.67], [8.71, 7.77, 2.84], [6.16, 0.92, 8.11], [5.0, 7.39, 2.11], [3.81, 0.68, 9.24], [6.89, 4.61, 9.48]], "Si": [[9.16, 3.83, 1.34], [7.9, 6.33, 6.67], [2.11, 9.0, 1.8], [6.25, 8.19, 5.13], [6.11, 3.9, 0.27], [5.22, 5.69, 6.4], [10.15, 1.24, 3.11], [0.06, 1.12, 6.3], [9.17, 6.74, 0.69], [1.19, 3.65, 7.18], [6.27, 6.34, 1.68], [2.95, 0.79, 3.17], [3.97, 3.8, 7.25], [7.35, 10.44, 3.22], [1.09, 7.65, 4.2], [7.56, 6.16, 9.55], [4.91, 9.05, 2.4], [8.86, 6.15, 3.35], [9.8, 8.88, 2.35], [3.01, 1.33, 5.99], [1.17, 3.86, 10.29], [10.41, 5.94, 8.42], [7.41, 3.97, 5.06], [7.02, 8.67, 8.13], [5.2, 0.96, 1.22], [2.03, 1.25, 1.0], [4.59, 3.32, 4.17], [5.42, 10.29, 7.31], [5.03, 1.71, 9.13], [8.81, 0.28, 8.48], [9.91, 2.21, 9.34], [7.34, 2.58, 2.54], [8.48, 1.22, 5.56], [10.21, 5.34, 5.41], [1.94, 8.21, 7.43]], "Zr": [[2.63, 6.18, 9.29], [1.78, 0.98, 8.57], [0.06, 9.1, 9.67], [2.89, 5.87, 5.11], [3.3, 5.84, 1.83], [3.6, 9.23, 9.94], [7.13, 3.1, 7.9]]}}, "density": {"method": "The volume that VASP's r²SCAN+rVV10 gave after the learned potential's quench.", "known_error": "It was 4% from the measured density (root mean square) in 45 oxide glasses and dense films.", "g_per_cm3": 3.45}, "thermal_conductivity": {"method": "Calculated by the harmonic theory of Allen and Feldman, in r²SCAN+rVV10 without spin, by our plane-wave PAW DFT code. That relaxed the cell's atoms again at its volume, to 0.003 eV/Å, and found its force constants by perturbation theory, at 500 eV and Γ. They were interpolated to 4×4×4 wavevectors, with the long-ranged forces of the Born charges. A mode's diffusivity sums its couplings to the others by the heat flux, and we gave that sum's delta function a Gaussian's standard deviation of 1.7 meV, which is four spacings of the lower half of the modes. The modes have Bose–Einstein statistics, and the structure is frozen at every temperature. Anharmonicity, the long free paths of sound waves, any electrons' heat and a film's interfaces are left out.", "known_error": "It usually reads low, and it failed its check on films. For about 55 bulk oxide glasses at room temperature, it gave a median 0.8 of the measured value, and 0.65 to 1.1 for eight in ten. About a quarter of those were measured as diffusivities, which we multiplied by our own heat capacities. For 19 oxide and nitride films the median was 0.8 too, but that range was 0.5 to 1.6, and it predicted the changes between one laboratory's films no better than assuming none. In–Zn and In–Ga–Zn oxides read 0.45 to 0.75, and no oxide of Hf or Zr could be checked. Other temperatures are nearly unchecked, and the cold values can be much lower still, as Si₃N₄'s was at 100 K.", "cautions": ["Some of these results are doubtful; see the notes after them."], "at_300_k_w_per_m_k": 1.11, "along_x_y_and_z_at_300_k_w_per_m_k": [1.07, 1.15, 1.1], "by_temperature_w_per_m_k": {"100 K": 0.427, "150 K": 0.669, "200 K": 0.856, "250 K": 0.998, "300 K": 1.11, "400 K": 1.25, "500 K": 1.34, "600 K": 1.4}, "notes_on_the_results": {"cautions": ["In this cell, halving or doubling the Gaussian changes the value at 100 K by 11%."]}}, "dielectric_response": {"method": "Perturbation theory in r²SCAN+rVV10 by our DFT code, on a shifted 2×2×2 mesh, with the ions' part from the harmonic modes at Γ. One soft mode can dominate that part in a cell.", "known_error": "These weren't themselves checked against measurements. In 356 oxide cells both constants were a median 2% above those of a method in VASP, whose static constant erred by about 25% against measured oxides. That one was 1.6 to 1.8 times too high for five of nine films with much La or Zr, and only 0.4 to 0.6 of the four highest measured constants, those of Nb₂O₅, SrTa₂O₆, LaLuO₃ and a bismuth borate.", "electronic_dielectric_constant": 4.35, "static_dielectric_constant": 10.3, "mean_born_charges_e": {"N": -2.54, "O": -2.18, "Si": 3.34, "Zr": 4.46}}, "run_times": ["r²SCAN+rVV10 relaxation, perturbation theory with a field and Allen–Feldman sums in our DFT code (102 atoms): 393 s on 16 vCPUs (AMD EPYC)."]}